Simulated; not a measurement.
{"formula": "LaAg5F8", "space_group": "I-4m2", "property": "infrared spectrum", "method": {"name": "r²SCAN, from the harmonic vibrations at Γ and the Born charges", "program": "dft", "known_error": "In our tests of r²SCAN on 200 measured infrared and Raman lines of 41 crystals, half of the frequencies were within 1.6% and nine in ten within 7%, soft ones worst, but no intensity was compared with a measurement."}, "notes": ["By symmetry, the optical modes are 6A1 + 3B1, seen in Raman spectra alone; 7B2 + 10E, seen in both Raman and infrared spectra; and 3A2, seen in neither.", "Only a few kinds of bond are examined in naming a mode's motion, so it may also stretch others.", "The lines are at their harmonic, transverse frequencies, and a negative one is imaginary. Stability away from Γ wasn't calculated. Intensities are areas, averaged over directions and for a mole of the formula as it's written. A relative one has the largest as 100, and is null where symmetry forbids the line. Brackets give the direction of the field that is absorbed. Only the main shares of the kinetic energy are given.", "The remaining notes are on the crystal's structure and ground state.", "r²SCAN puts Cu's and Ag's filled d levels too high, so such a compound's gap is typically 1 to 2 eV too narrow, and can close."], "caution": "Some of these results are doubtful; see the notes after them.", "values": {"infrared_active_lines": 17, "strongest_line_cm-1": 203, "its_intensity_km_per_mol": 658, "total_intensity_km_per_mol": 3040, "highest_polar_longitudinal_frequency_cm-1": 378, "lines": [{"frequency_cm-1": -10, "symmetry": "A2", "relative_intensity": null, "raman_active": false, "kinetic_energy": "Ag 86%"}, {"frequency_cm-1": 25, "symmetry": "E (⊥ c)", "relative_intensity": 0, "raman_active": true, "kinetic_energy": "Ag 73%, F 25%"}, {"frequency_cm-1": 46, "symmetry": "B2 (∥ c)", "relative_intensity": 3, "raman_active": true, "kinetic_energy": "Ag 94%"}, {"frequency_cm-1": 63, "symmetry": "A1", "relative_intensity": null, "raman_active": true, "kinetic_energy": "Ag 84%, F 16%"}, {"frequency_cm-1": 69, "symmetry": "E (⊥ c)", "relative_intensity": 0, "raman_active": true, "kinetic_energy": "Ag 84%"}, {"frequency_cm-1": 72, "symmetry": "B1", "relative_intensity": null, "raman_active": true, "kinetic_energy": "Ag 82%, F 18%"}, {"frequency_cm-1": 76, "symmetry": "B2 (∥ c)", "relative_intensity": 0, "raman_active": true, "kinetic_energy": "Ag 89%"}, {"frequency_cm-1": 86, "symmetry": "E (⊥ c)", "relative_intensity": 30, "raman_active": true, "kinetic_energy": "F 57%, Ag 36%"}, {"frequency_cm-1": 88, "symmetry": "A2", "relative_intensity": null, "raman_active": false, "kinetic_energy": "F 94%", "motion": "stretches Ag–F"}, {"frequency_cm-1": 93, "symmetry": "B1", "relative_intensity": null, "raman_active": true, "kinetic_energy": "F 85%"}, {"frequency_cm-1": 110, "symmetry": "E (⊥ c)", "relative_intensity": 0, "raman_active": true, "kinetic_energy": "Ag 77%, F 19%"}, {"frequency_cm-1": 123, "symmetry": "A1", "relative_intensity": null, "raman_active": true, "kinetic_energy": "Ag 92%"}, {"frequency_cm-1": 135, "symmetry": "E (⊥ c)", "relative_intensity": 0, "raman_active": true, "kinetic_energy": "La 42%, F 34%, Ag 24%"}, {"frequency_cm-1": 158, "symmetry": "B2 (∥ c)", "relative_intensity": 2, "raman_active": true, "kinetic_energy": "La 52%, Ag 40%"}, {"frequency_cm-1": 164, "symmetry": "A2", "relative_intensity": null, "raman_active": false, "kinetic_energy": "F 92%", "motion": "stretches Ag–F"}, {"frequency_cm-1": 175, "symmetry": "A1", "relative_intensity": null, "raman_active": true, "kinetic_energy": "F 81%, Ag 19%", "motion": "stretches Ag–F"}, {"frequency_cm-1": 175, "symmetry": "E (⊥ c)", "relative_intensity": 94, "raman_active": true, "kinetic_energy": "F 79%", "motion": "stretches Ag–F"}, {"frequency_cm-1": 176, "symmetry": "B2 (∥ c)", "relative_intensity": 6, "raman_active": true, "kinetic_energy": "F 99%", "motion": "stretches Ag–F"}, {"frequency_cm-1": 202, "symmetry": "E (⊥ c)", "relative_intensity": 0, "raman_active": true, "kinetic_energy": "F 81%, Ag 19%", "motion": "stretches Ag–F"}, {"frequency_cm-1": 203, "symmetry": "B2 (∥ c)", "relative_intensity": 100, "raman_active": true, "kinetic_energy": "F 77%, La 16%", "motion": "stretches Ag–F"}, {"frequency_cm-1": 214, "symmetry": "B1", "relative_intensity": null, "raman_active": true, "kinetic_energy": "F 97%", "motion": "stretches Ag–F"}, {"frequency_cm-1": 240, "symmetry": "E (⊥ c)", "relative_intensity": 58, "raman_active": true, "kinetic_energy": "F 91%", "motion": "stretches Ag–F"}, {"frequency_cm-1": 261, "symmetry": "A1", "relative_intensity": null, "raman_active": true, "kinetic_energy": "F 96%", "motion": "stretches Ag–F"}, {"frequency_cm-1": 274, "symmetry": "B2 (∥ c)", "relative_intensity": 44, "raman_active": true, "kinetic_energy": "F 96%", "motion": "stretches La–F and Ag–F"}, {"frequency_cm-1": 286, "symmetry": "E (⊥ c)", "relative_intensity": 58, "raman_active": true, "kinetic_energy": "F 92%", "motion": "stretches La–F and Ag–F"}, {"frequency_cm-1": 294, "symmetry": "E (⊥ c)", "relative_intensity": 49, "raman_active": true, "kinetic_energy": "F 92%", "motion": "stretches La–F and Ag–F"}, {"frequency_cm-1": 309, "symmetry": "A1", "relative_intensity": null, "raman_active": true, "kinetic_energy": "F 99%", "motion": "stretches Ag–F"}, {"frequency_cm-1": 316, "symmetry": "B2 (∥ c)", "relative_intensity": 17, "raman_active": true, "kinetic_energy": "F 96%", "motion": "stretches La–F and Ag–F"}, {"frequency_cm-1": 416, "symmetry": "A1", "relative_intensity": null, "raman_active": true, "kinetic_energy": "F 100%", "motion": "stretches La–F and Ag–F"}]}, "structure": {"cell": {"a": 7.572, "c": 7.46}, "sites": [["Ag", "2a", 0, 0, 0], ["Ag", "8i", 0.2474, 0, 0.3272], ["La", "2c", 0, 0.5, 0.25], ["F", "8i", 0.2014, 0, 0.6492], ["F", "8i", 0.3133, 0, 0.0197]], "relaxed_in": "r²SCAN", "starting_structure": "a calculated one from the Alexandria database"}, "ground_state": {"method": "r²SCAN", "program": "dft", "energy_above_hull_meV_per_atom": 41, "magnetic_order": "none"}, "notes_on_the_results": {"notes": ["The second strongest line, at 175 cm⁻¹, is 94% as strong as the strongest, so a small error could make them change places.", "The Born charges, as means over directions and each element's atoms, are 1.36 for Ag, 4.13 for La and −1.37 for F. A line's dipole needn't follow from the mean Born charges, since their principal values run from 0.99 to 1.64 for Ag and from −1.77 to −0.89 for F.", "The lowest vibration at Γ, at 10i cm⁻¹, is too near zero to tell whether the crystal would distort."]}, "run_times": {"this_property": ["r²SCAN DFPT Γ-point phonons, permittivity and Born charges with their ground state (14 atoms, 5×5×5 k-mesh, further k-points of its own for the field's response): 5.0 min on 4 vCPUs (Intel Xeon 6975P-C)."]}}